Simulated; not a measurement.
{"formula": "C10H14Cl4", "space_group": "P2_1", "property": "spin–orbit splittings at the band edges", "method": {"name": "r²SCAN with spin–orbit coupling", "program": "dft", "known_error": "In our tests on 11 semiconductors with no atom heavier than tellurium, r²SCAN's split-off energies were typically 5% under the measured ones (in Carrier and Wei, arXiv:cond-mat/0403409), while its gaps are usually too narrow, and its spin splittings have had only one test against measurement (Sakano et al., arXiv:1205.3005)."}, "notes": ["The bands, and so the gap, were made self-consistent with spin–orbit coupling, with no atom moved.", "Coordinates of k are in the reciprocal axes of the conventional cell.", "The remaining notes are on the crystal's structure and ground state.", "In a crystal of molecules, the gap in r²SCAN+rVV10 was typically 35 to 45% narrower than by G₀W₀ in our tests."], "values": {"r²SCAN_gap_without_the_coupling_eV": 5.02, "r²SCAN_gap_with_the_coupling_eV": 5.02, "valence_top_at": "near k = (0, 0.33, 0)", "conduction_bottom_at": "near k = (0, 0.33, 0)", "valence_spin_splitting_meV": 0, "conduction_spin_splitting_meV": 0}, "structure": {"cell": {"a": 7.088, "b": 7.828, "c": 10.845, "beta": 103.98}, "sites": [["C", "2a", 0.0155, -0.0119, 0.173], ["C", "2a", 0.0779, 0.7311, 0.7061], ["C", "2a", 0.0809, 0.5384, 0.7216], ["C", "2a", 0.1269, 0.3063, 0.3275], ["C", "2a", 0.1263, 0.5, 0.3309], ["C", "2a", 0.2255, 0.0553, 0.1932], ["C", "2a", 0.2335, 0.2455, 0.2281], ["C", "2a", 0.2882, 0.0259, 0.0714], ["C", "2a", 0.3525, 0.1431, 0.0033], ["C", "2a", 0.3549, 0.9424, 0.2961], ["H", "2a", 0.0052, 0.4774, 0.6327], ["H", "2a", 0.0123, 0.8498, 0.1593], ["H", "2a", 0.0519, 0.5481, 0.2371], ["H", "2a", 0.0517, 0.5479, 0.4006], ["H", "2a", 0.1534, 0.7913, 0.7954], ["H", "2a", 0.1659, 0.3174, 0.1423], ["H", "2a", 0.2302, 0.4917, 0.7445], ["H", "2a", 0.2753, 0.5478, 0.355], ["H", "2a", 0.2701, 0.8953, 0.036], ["H", "2a", 0.2978, 0.9301, 0.3802], ["H", "2a", 0.3685, 0.815, 0.2582], ["H", "2a", 0.3846, 0.2878, 0.2574], ["H", "2a", 0.3768, 0.2768, 0.0272], ["H", "2a", 0.4996, 0.9982, 0.3264], ["Cl", "2a", 0.1379, 0.5688, 0.9766], ["Cl", "2a", 0.2202, 0.7915, 0.5963], ["Cl", "2a", 0.2549, 0.2346, 0.4869], ["Cl", "2a", 0.3948, 0.094, 0.8557]], "relaxed_in": "r²SCAN+rVV10", "starting_structure": "a measured one from the Crystallography Open Database"}, "ground_state": {"method": "r²SCAN+rVV10", "program": "dft", "energy_above_hull_meV_per_atom": 111, "magnetic_order": "none"}, "notes_on_the_results": {"notes": ["Without the coupling, neither edge is a threefold level that lies clear of the other bands, so no split-off energy is given.", "Spins at the valence edge: the band's two branches lie within 1 meV of each other. The edge lies 0.134 Å⁻¹ from the zone-boundary point k = (0, 0.5, 0), where time reversal makes them meet, and 1.1 meV higher than the band there. That is more than the splitting, so the edge has been moved by something else, and no linear coefficient describes it.", "Spins at the conduction edge: the band's two branches lie within 1 meV of each other. The edge lies 0.134 Å⁻¹ from the zone-boundary point k = (0, 0.5, 0), where time reversal makes them meet, and 27 meV lower than the band there. That is more than the splitting, so the edge has been moved by something else, and no linear coefficient describes it.", "The remaining notes are on the crystal's structure and ground state.", "Its volume ends 7% smaller than in the measured structure from which it began. The calculation leaves out thermal and zero-point expansion."]}, "run_times": {"this_property": ["r²SCAN single point, 2 runs (56 atoms): 10 s (24 k-points) and 17 s (72 k-points) on 16 vCPUs (AMD EPYC).", "r²SCAN single point with band energies, 3 runs (56 atoms, 24 k-points): from 12 s (bands at 8 k-points) to 34 s (bands at 69 k-points) on 16 vCPUs (AMD EPYC), summing to 69 s.", "r²SCAN+SOC single point with band energies (56 atoms, 24 k-points, with a search for the band edges over many further k-points): 2.0 min on 16 vCPUs (AMD EPYC).", "Together these used 57 vCPU-minutes."]}}